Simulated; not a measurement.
{"property": "binding energies and charge levels of a defect pair", "host": "β-Ga₂O₃", "formula": "Ga2O3", "space_group": "C2/m", "defect": "C on a site of O next to an interstitial Ga", "symbol": "C_O–Ga_i", "method": "The defects' values and the gaps are calculated by DFT, and not measured. The main ones are the hybrid HSE06's, with PBE0's and r²SCAN's beside them where those were obtained. The program is the DFT code, a plane-wave PAW code, at 420 eV, with one mean-value k-point in each supercell. In every functional the cell is held at r²SCAN's lattice, and the host's sites and the distances between them are r²SCAN's. At each charge r²SCAN relaxed many starts in the small cell (sites, bonds made or broken, spins and random moves), and the best of those in the main cell. HSE06 then relaxed the best few at the charges that might be stable, with further starts where a carrier might settle on one atom. PBE0, whose gap is wider, relaxed HSE06's lowest states again. Charged cells have Kumagai and Oba's correction (Phys. Rev. B 89, 195205), by our own code, with the static permittivity. Band edges are the perfect crystal's in the same functional, a hybrid's from a coarse mesh plus r²SCAN's change to a fine one, and they aren't shifted to the measured gap. As a check of the size, r²SCAN's lowest structures were relaxed again in the large cell. There is no spin–orbit coupling, dispersion term or vibrational energy. Each run's spin is collinear and fixed. Open shells with no net spin were tried only on dangling bonds in a covalent crystal, or where some moments had turned over by themselves. Holes on separate anions were mostly tried only with parallel spins, so their net spin is undecided.", "known_error": "Against 60 measured levels of pairs, most of them in Si and none a deep one in an oxide, this method's HSE06 missed by 0.09 eV on average and by at most 0.42, so close levels or spins may be in the wrong order, and 14 of the 60 came out metastable or at or beyond a band's edge. Against 18 measured binding energies HSE06 missed by 0.21 eV on average and by at most 0.74, nearly always binding too strongly. Other functionals' values weren't checked against measurements. Levels in wide-gap oxides and nitrides are probably less sure, since they move with the share of exact exchange. The large cell moved about 95% of r²SCAN's levels and bindings by 0.09 eV or less, though it tends to move a layered host's further. Searching 61 defects again, with three times the random moves, found a lower state in HSE06 for 5 of them, by 0.2 to 0.5 eV, and at 7 of 183 stable charges.", "definitions": "The two parts are nearest neighbours of their kinds of site, and an interstitial lies beside its partner or on an atom beside it. A binding energy is the separate parts' energy less the pair's, so it's positive where they attract. At a fixed charge the parts share it in the cheapest way that their counted states allow, which may leave a hole (h⁺) or an electron (e⁻) to the crystal. At a given Fermi level each has its own stable charge, and electrons come and go at that level. A neutral defect is the lowest of its neutral state and its charged ones with their carriers given to the crystal, at the band's edge or self-trapped. Each charge has the lowest sites, shape and spin that were found for it, so a level may join states on unlike sites. Levels are thermodynamic. Stable charges, structures and unlabelled values are HSE06's. A level at or just beyond an edge is of a localised state, and may lie inside the real gap, above all where HSE06's is too narrow. Another functional's values are for the same charges, from its own valence band, and may lie outside its own gap. They're left out where no such state was obtained in it, or its lowest isn't counted. A state isn't counted if a carrier has over 30% of its weight spread on the far half of the atoms, so shallow, hydrogen-like levels are missing, and such a donor or acceptor shows as charged across the gap. Nor is one in which the host breaks down at an extreme charge, by joining its anions with more holes than the parts bring or by further atoms leaving their sites, though most that have a milder charge's shape do count, as do most pairs with v_O at +2. Such states weren't searched in full. A state's energy is its cell's less the perfect cell's, with its electrons exchanged at the valence band's top and no reservoir for its atoms. Its nearest atoms are in Å from its middle. An atom's moment is the spin in its share of the cell, which can be a neighbour's dangling bond's. A small v is a vacancy.", "notes_with_values_in_HSE06_unless_they_name_another_method": ["Some of these results are doubtful; see the notes after them."], "band_gap_eV": {"HSE06": 4.18, "PBE0": 4.9, "r2SCAN": 3.03}, "binding_energies": {"at_fixed_charge": [{"reaction": "C_O(+4) + Ga_i(+3) → C_O–Ga_i(+7)", "binding_eV": {"HSE06": -2.47, "PBE0": -2.46, "r2SCAN": -2.39, "r2SCAN_in_the_large_cell": -2.39}}, {"reaction": "C_O(+3) + Ga_i(+3) → C_O–Ga_i(+6)", "binding_eV": {"HSE06": -1.57, "PBE0": -1.57, "r2SCAN": -1.58, "r2SCAN_in_the_large_cell": -1.61}}, {"reaction": "C_O(0) + Ga_i(+3) → C_O–Ga_i(+3)", "binding_eV": {"HSE06": 0.33, "PBE0": 0.33, "r2SCAN": 0.29, "r2SCAN_in_the_large_cell": 0.36}}, {"reaction": "C_O(0) + Ga_i(+1) → C_O–Ga_i(+1)", "binding_eV": {"HSE06": 3.56, "PBE0": 3.56, "r2SCAN": 3.48, "r2SCAN_in_the_large_cell": 3.48}}], "by_fermi_level_in_HSE06": [{"fermi_level": "the host's own trapped hole's", "reaction": "C_O(+5) + Ga_i(+3) + e⁻ → C_O–Ga_i(+7)", "doubt": "Undecided, since in HSE06 it would move by -2.2 eV with the rearranged states that aren't counted.", "binding_eV": {"HSE06": -2.75}}, {"fermi_level": "mid-gap", "reaction": "C_O(+4) + Ga_i(+3) + 6 e⁻ → C_O–Ga_i(+1)", "binding_eV": {"HSE06": -0.22}}, {"fermi_level": "the conduction band's bottom", "reaction": "C_O(-2) + Ga_i(+1) → C_O–Ga_i(+1) + 2 e⁻", "binding_eV": {"HSE06": 2.84}}], "between_neutral_defects_in_HSE06": {"binding_eV": {"HSE06": 3.56}, "with_their_carriers_in_the_crystal": ["C_O–Ga_i(+1)", "Ga_i(+1)"]}}, "stable_charges_in_HSE06": [7, 6, 3, 1], "charge_transition_levels": [{"transition": "(+7/+6)", "above_valence_band_eV": {"HSE06": 1.56, "PBE0": 1.95, "r2SCAN": 0.58, "r2SCAN_in_the_large_cell": 0.64}, "below_conduction_band_in_HSE06_eV": 2.63}, {"transition": "(+6/+3)", "above_valence_band_eV": {"HSE06": 1.61, "PBE0": 2.0, "r2SCAN": 0.7, "r2SCAN_in_the_large_cell": 0.66}, "below_conduction_band_in_HSE06_eV": 2.57}, {"transition": "(+3/+1)", "above_valence_band_eV": {"HSE06": 1.96, "PBE0": 2.34, "r2SCAN": 1.05, "r2SCAN_in_the_large_cell": 1.09}, "below_conduction_band_in_HSE06_eV": 2.23}], "levels_of_metastable_charges_between": [{"transition": "(+6/+5)", "above_valence_band_eV": {"HSE06": 1.64, "r2SCAN": 0.65}, "below_conduction_band_in_HSE06_eV": 2.54}, {"transition": "(+5/+4)", "above_valence_band_eV": {"HSE06": 1.88, "r2SCAN": 0.93}, "below_conduction_band_in_HSE06_eV": 2.3}, {"transition": "(+4/+3)", "above_valence_band_eV": {"HSE06": 1.31, "r2SCAN": 0.51}, "below_conduction_band_in_HSE06_eV": 2.88}, {"transition": "(+3/+2)", "above_valence_band_eV": {"HSE06": 2.18, "r2SCAN": 1.08}, "below_conduction_band_in_HSE06_eV": 2.01}, {"transition": "(+2/+1)", "above_valence_band_eV": {"HSE06": 1.74, "r2SCAN": 1.02}, "below_conduction_band_in_HSE06_eV": 2.45}], "levels_at_or_just_beyond_an_edge_in_HSE06": [{"transition": "(+1/-1)", "above_valence_band_eV": {"HSE06": 4.54, "r2SCAN": 3.61}, "below_conduction_band_in_HSE06_eV": -0.35}], "parts_alone": {"C_O": {"stable_charges_in_HSE06": [5, 4, 0, -1, -2], "charge_transition_levels": [{"transition": "(+5/+4)", "above_valence_band_eV": {"HSE06": 0.52, "PBE0": 0.91, "r2SCAN": -0.32, "r2SCAN_in_the_large_cell": -0.35}, "below_conduction_band_in_HSE06_eV": 3.66}, {"transition": "(+4/0)", "above_valence_band_eV": {"HSE06": 2.3, "PBE0": 2.68, "r2SCAN": 1.34, "r2SCAN_in_the_large_cell": 1.34}, "below_conduction_band_in_HSE06_eV": 1.89}, {"transition": "(0/-1)", "above_valence_band_eV": {"HSE06": 3.69, "PBE0": 4.07, "r2SCAN": 2.6, "r2SCAN_in_the_large_cell": 2.63}, "below_conduction_band_in_HSE06_eV": 0.49}, {"transition": "(-1/-2)", "above_valence_band_eV": {"HSE06": 3.96, "PBE0": 4.36, "r2SCAN": 3.24, "r2SCAN_in_the_large_cell": 3.24}, "below_conduction_band_in_HSE06_eV": 0.22}], "levels_of_metastable_charges_between": [{"transition": "(+4/+3)", "above_valence_band_eV": {"HSE06": 2.46, "PBE0": 2.84, "r2SCAN": 1.39, "r2SCAN_in_the_large_cell": 1.42}, "below_conduction_band_in_HSE06_eV": 1.73}, {"transition": "(+3/+2)", "above_valence_band_eV": {"HSE06": 2.19, "PBE0": 2.58, "r2SCAN": 1.23, "r2SCAN_in_the_large_cell": 1.21}, "below_conduction_band_in_HSE06_eV": 1.99}, {"transition": "(+2/+1)", "above_valence_band_eV": {"HSE06": 2.64, "PBE0": 3.03, "r2SCAN": 1.64, "r2SCAN_in_the_large_cell": 1.64}, "below_conduction_band_in_HSE06_eV": 1.54}, {"transition": "(+1/0)", "above_valence_band_eV": {"HSE06": 1.9, "PBE0": 2.29, "r2SCAN": 1.11, "r2SCAN_in_the_large_cell": 1.1}, "below_conduction_band_in_HSE06_eV": 2.28}]}, "Ga_i": {"stable_charges_in_HSE06": [3, 1], "charge_transition_levels": [{"transition": "(+3/+1)", "above_valence_band_eV": {"HSE06": 3.57, "PBE0": 3.96, "r2SCAN": 2.64, "r2SCAN_in_the_large_cell": 2.65}, "below_conduction_band_in_HSE06_eV": 0.62}], "levels_of_metastable_charges_between": [{"transition": "(+3/+2)", "above_valence_band_eV": {"HSE06": 3.62, "PBE0": 4.02, "r2SCAN": 2.65, "r2SCAN_in_the_large_cell": 2.66}, "below_conduction_band_in_HSE06_eV": 0.56}, {"transition": "(+2/+1)", "above_valence_band_eV": {"HSE06": 3.51, "PBE0": 3.9, "r2SCAN": 2.63, "r2SCAN_in_the_large_cell": 2.64}, "below_conduction_band_in_HSE06_eV": 0.67}]}}, "states": [{"method": "HSE06", "charge": 7, "stable_for_fermi_levels_eV": [0.0, 1.56], "net_spin_μB": 0, "structure": "One Ga lies between the sites, with 4 O at 1.81 to 1.99 Å. One Ga lies between the sites, with 4 O at 1.81 to 1.88 Å and 1 Ga at 2.57 Å. One C lies between the sites, with 2 O at 1.27 to 1.28 Å and 1 Ga at 2.01 Å. A 6-fold site of Ga is empty, 1.22 Å from the Ga, 1.64 Å from the Ga and 5.38 Å from the C. A 3-fold site of O is empty, 4.23 Å from the Ga, 5.02 Å from the Ga and 1.85 Å from the C. The two empty sites are 4.40 Å apart. Of the host's other atoms, these have drawn apart: O–Ga from 1.94 to 2.99 Å.", "energy_eV": {"HSE06": -3475.943}, "of_which_Kumagai_Oba_correction_eV": 7.225, "nearest_atoms": ["Ga -0.49 -0.89 -1.60", "Ga -2.70 -0.89 0.22", "C 2.76 2.05 0.70", "O 2.22 3.10 1.17", "O 4.03 1.98 0.60", "O 0.73 -0.81 -0.27", "O -1.77 0.65 0.44", "O -1.70 -2.38 0.42", "O -1.25 -2.43 -2.27", "O -1.29 0.62 -2.29", "O -3.59 -0.92 -1.41", "O -4.22 -0.92 1.32", "Ga 1.62 0.77 -0.35", "O 0.79 -0.89 -3.12", "Ga 1.55 -1.10 2.94", "Ga 1.40 2.22 3.18", "Ga -5.20 -0.93 -0.34", "Ga 1.23 3.66 -0.61", "O 3.38 -0.71 3.25", "O 1.34 0.60 4.12", "Ga 0.01 0.74 -3.70"], "next_state_found": {"method": "HSE06", "higher_by_eV": {"HSE06": 0.07}, "net_spin_μB": 0, "structure": "One Ga lies between the sites, with 6 O at 1.83 to 2.30 Å and 1 Ga at 2.54 Å. One C lies between the sites, with 2 O at 1.28 Å and 1 Ga at 2.07 Å. One Ga lies between the sites, with 4 O at 1.75 to 1.90 Å and 1 Ga at 2.60 Å. A 4-fold site of Ga is empty, 1.41 Å from the Ga, 4.52 Å from the C and 1.58 Å from the Ga. A 3-fold site of O is empty, 4.40 Å from the Ga, 1.69 Å from the C and 3.46 Å from the Ga. The two empty sites are 3.55 Å apart. Of the host's other atoms, these have drawn apart: O–Ga from 1.94 to 2.73 Å and O–Ga from 1.94 to 3.10 Å."}}, {"method": "HSE06", "charge": 6, "stable_for_fermi_levels_eV": [1.56, 1.61], "net_spin_μB": 1, "structure": "One Ga lies between the sites, with 4 O at 1.80 to 1.99 Å. One Ga lies between the sites, with 4 O at 1.81 to 1.88 Å and 1 Ga at 2.57 Å. One C lies between the sites, with 2 O at 1.37 to 1.38 Å and 1 Ga at 1.95 Å. A 6-fold site of Ga is empty, 1.23 Å from the Ga, 1.64 Å from the Ga and 5.30 Å from the C. A 3-fold site of O is empty, 4.24 Å from the Ga, 5.03 Å from the Ga and 1.67 Å from the C. The two empty sites are 4.40 Å apart. Of the host's other atoms, these have drawn apart: O–Ga from 1.94 to 2.90 Å. Its largest moments, in μB, are 0.64 on C and 0.10 on O.", "energy_eV": {"HSE06": -3474.384}, "of_which_Kumagai_Oba_correction_eV": 5.423, "nearest_atoms": ["Ga -0.48 -0.87 -1.63", "Ga -2.69 -0.87 0.19", "C 2.71 1.94 0.81", "O 4.04 2.07 0.51", "O 2.15 3.14 1.21", "O 0.73 -0.79 -0.30", "O -1.77 0.67 0.42", "O -1.70 -2.37 0.40", "O -1.24 -2.41 -2.29", "O -1.28 0.64 -2.32", "O -3.58 -0.90 -1.44", "O -4.21 -0.89 1.29", "Ga 1.63 0.81 -0.34", "O 0.81 -0.87 -3.15", "Ga 1.51 2.27 2.97", "Ga 1.56 -1.05 2.91", "O 1.38 0.66 4.02", "Ga 1.29 3.66 -0.47", "Ga -5.20 -0.91 -0.37", "Ga 4.91 2.18 2.24", "O 3.44 2.20 3.38", "O 3.42 -0.74 3.27", "Ga 0.02 0.76 -3.73"], "next_state_found": {"method": "HSE06", "higher_by_eV": {"HSE06": 0.14}, "net_spin_μB": 1, "structure": "One Ga lies between the sites, with 6 O at 1.83 to 2.32 Å and 1 Ga at 2.54 Å. One C lies between the sites, with 2 O at 1.37 to 1.39 Å and 1 Ga at 2.00 Å. One Ga lies between the sites, with 4 O at 1.75 to 1.90 Å and 1 Ga at 2.60 Å. A 4-fold site of Ga is empty, 1.41 Å from the Ga, 4.41 Å from the C and 1.59 Å from the Ga. A 3-fold site of O is empty, 4.39 Å from the Ga, 1.49 Å from the C and 3.47 Å from the Ga. The two empty sites are 3.55 Å apart. Of the host's other atoms, these have drawn apart: O–Ga from 1.94 to 2.65 Å and O–Ga from 1.94 to 3.03 Å. Its largest moments, in μB, are 0.65 on C and 0.10 on O."}}, {"method": "HSE06", "charge": 5, "stable_for_fermi_levels_eV": null, "net_spin_μB": 0, "structure": "One O lies between the sites, with 1 C at 1.27 Å and 2 Ga at 1.99 to 2.31 Å. One Ga lies between the sites, with 6 O at 1.83 to 2.33 Å and 1 Ga at 2.56 Å. One C lies 0.94 Å from a 3-fold site of O, with 1 O at 1.27 Å and 2 Ga at 1.99 to 2.06 Å. One Ga lies between the sites, with 4 O at 1.75 to 1.89 Å and 1 Ga at 2.59 Å. A 3-fold site of O is empty, 1.03 Å from the O, 3.02 Å from the Ga and 2.21 Å from the C. A 4-fold site of Ga is empty, 4.09 Å from the O, 1.35 Å from the Ga and 5.36 Å from the C. The two empty sites are 3.30 Å apart. Of the host's other atoms, these have drawn apart: Ga–O from 2.01 to 2.62 Å.", "energy_eV": {"HSE06": -3472.741}, "of_which_Kumagai_Oba_correction_eV": 3.823}, {"method": "HSE06", "charge": 4, "stable_for_fermi_levels_eV": null, "net_spin_μB": 1, "structure": "One Ga lies between the sites, with 3 O at 1.79 to 1.94 Å and 1 C at 1.96 Å. One C lies 0.73 Å from a 3-fold site of O, with 1 O at 1.42 Å and 3 Ga at 1.96 to 2.34 Å. One Ga lies between the sites, with 4 O at 1.81 to 1.86 Å and 1 Ga at 2.55 Å. A 4-fold site of Ga is empty, 1.06 Å from the Ga, 2.02 Å from the C and 1.79 Å from the Ga. Its largest moments, in μB, are 0.64 on C.", "energy_eV": {"HSE06": -3470.858}, "of_which_Kumagai_Oba_correction_eV": 2.803}, {"method": "HSE06", "charge": 3, "stable_for_fermi_levels_eV": [1.61, 1.96], "net_spin_μB": 0, "structure": "One Ga lies between the sites, with 3 O at 1.79 to 1.98 Å and 1 C at 1.91 Å. One C lies 0.65 Å from a 3-fold site of O, with 1 O at 1.53 Å and 3 Ga at 1.91 to 2.01 Å. One Ga lies between the sites, with 4 O at 1.82 to 1.86 Å and 1 Ga at 2.58 Å. A 4-fold site of Ga is empty, 1.00 Å from the Ga, 2.07 Å from the C and 1.80 Å from the Ga.", "energy_eV": {"HSE06": -3469.551}, "of_which_Kumagai_Oba_correction_eV": 1.671, "nearest_atoms": ["Ga 0.93 -0.39 -0.23", "C 0.92 1.17 0.87", "Ga -1.79 -0.38 -0.58", "O 0.54 1.09 2.35", "O -0.35 -0.42 -1.69", "O 1.03 -2.09 0.29", "O -1.68 -0.40 1.25", "O -2.92 1.07 -0.70", "O -2.90 -1.86 -0.70", "Ga -0.02 2.63 0.01", "O 2.88 -0.42 -0.61", "Ga 2.91 1.27 0.66", "Ga -3.73 -0.41 1.12"], "next_state_found": {"method": "HSE06", "higher_by_eV": {"HSE06": 0.11}, "net_spin_μB": 0, "structure": "One Ga lies between the sites, with 4 O at 1.81 to 1.88 Å and 1 Ga at 2.58 Å. One C lies 0.68 Å from a 3-fold site of O, with 1 O at 1.56 Å and 3 Ga at 1.93 to 1.98 Å. One Ga lies between the sites, with 4 O at 1.78 to 1.98 Å. A 6-fold site of Ga is empty, 1.65 Å from the Ga, 4.05 Å from the C and 1.22 Å from the Ga."}}, {"method": "HSE06", "charge": 2, "stable_for_fermi_levels_eV": null, "net_spin_μB": 1, "structure": "One Ga lies between the sites, with 5 O at 1.82 to 2.34 Å and 1 Ga at 2.58 Å. One C lies on a 3-fold site of O, with 4 Ga at 1.96 to 2.06 Å. One Ga lies between the sites, with 3 O at 1.79 to 1.92 Å, 1 C at 1.96 Å and 1 Ga at 2.59 Å. A 4-fold site of Ga is empty, 1.34 Å from the Ga, 3.26 Å from the C and 1.76 Å from the Ga. Of the host's other atoms, these have drawn apart: Ga–O from 1.94 to 2.66 Å. Its largest moments, in μB, are 0.73 on C.", "energy_eV": {"HSE06": -3467.375}, "of_which_Kumagai_Oba_correction_eV": 0.843}, {"method": "HSE06", "charge": 1, "stable_for_fermi_levels_eV": [1.96, 4.18], "net_spin_μB": 0, "structure": "One Ga lies between the sites, with 3 O at 1.84 to 1.98 Å and 1 C at 1.87 Å. One Ga lies between the sites, with 1 C at 1.83 Å, 3 O at 1.87 to 1.93 Å and 1 Ga at 2.52 Å. One C lies on a 3-fold site of O, with 4 Ga at 1.83 to 1.94 Å. A 4-fold site of Ga is empty, 1.10 Å from the Ga, 1.76 Å from the Ga and 1.81 Å from the C.", "energy_eV": {"HSE06": -3465.639}, "of_which_Kumagai_Oba_correction_eV": 0.255, "nearest_atoms": ["Ga -1.25 0.00 -0.22", "Ga 1.42 0.01 -0.17", "C 0.09 0.00 1.08", "O -1.35 -1.60 -1.12", "O -1.35 1.59 -1.13", "O 1.34 0.00 -2.03", "O 2.69 1.45 -0.13", "O 2.70 -1.44 -0.13", "Ga -0.14 -1.54 2.25", "Ga -0.14 1.54 2.25", "O -3.23 0.00 -0.12", "Ga 3.37 0.00 -1.77", "O -0.29 0.00 3.75"], "next_state_found": {"method": "HSE06", "higher_by_eV": {"HSE06": 0.19}, "net_spin_μB": 0, "structure": "One C lies on a 4-fold site of O, with 5 Ga at 1.92 to 2.09 Å. One Ga lies between the sites, with 3 O at 1.79 to 1.92 Å, 1 C at 1.93 Å and 1 Ga at 2.50 Å. One Ga lies between the sites, with 2 O at 1.83 Å and 1 C at 1.92 Å. A 4-fold site of Ga is empty, 1.97 Å from the C, 1.77 Å from the Ga and 1.14 Å from the Ga."}}, {"method": "HSE06", "charge": 0, "stable_for_fermi_levels_eV": null, "net_spin_μB": 1, "structure": "One Ga lies between the sites, with 1 C at 1.91 Å, 3 O at 1.93 to 2.01 Å and 2 Ga at 2.44 to 2.54 Å. One C lies on a 3-fold site of O, with 4 Ga at 1.91 to 1.96 Å. Those two atoms are 1.91 Å apart. Of the host's other atoms, these have drawn apart: Ga–O from 1.94 to 2.70 Å, Ga–O from 2.01 to 2.75 Å and Ga–O from 1.94 to 2.70 Å. Its largest moments, in μB, are 0.30 on Ga, 0.14 on Ga, 0.10 on O and 0.10 on O.", "energy_eV": {"HSE06": -3460.552}, "of_which_Kumagai_Oba_correction_eV": 0}, {"method": "HSE06", "charge": -1, "stable_for_fermi_levels_eV": null, "net_spin_μB": 0, "structure": "One Ga lies between the sites, with 1 C at 1.89 Å, 3 O at 1.89 to 2.32 Å and 1 Ga at 2.22 Å. One C lies on a 3-fold site of O, with 4 Ga at 1.89 to 1.93 Å. Those two atoms are 1.89 Å apart. Of the host's other atoms, these have drawn apart: O–Ga from 2.08 to 2.88 Å, O–Ga from 2.08 to 2.87 Å and Ga–O from 1.94 to 3.01 Å.", "energy_eV": {"HSE06": -3456.566}, "of_which_Kumagai_Oba_correction_eV": 0.007}], "search": {"charges_tried": [-1, 0, 1, 2, 3, 4, 5, 6, 7, 8], "r2SCAN_relaxations_in_the_small_cell": 733, "r2SCAN_relaxations_in_the_main_cell": 76, "HSE06_relaxations": 44}, "host_crystal": {"lattice": "relaxed in r²SCAN", "primitive_cell_Å": ["0.0000 3.0389 0.0000", "-1.3883 0.0000 5.6397", "6.1273 -1.5195 0.0024"], "atoms_Å": ["Ga 0.7000 0.0000 1.6630", "Ga 4.0390 1.5195 3.9792", "Ga 3.9246 0.0000 1.0480", "Ga 0.8144 1.5195 4.5941", "O 1.1667 0.0000 3.4363", "O 3.5723 1.5195 2.2059", "O 2.0360 0.0000 0.3591", "O 2.7030 1.5195 5.2830", "O 5.0319 0.0000 4.2674", "O -0.2929 1.5195 1.3748"], "static_permittivity_in_r2SCAN_xx_yy_zz": [10.2, 10.4, 12.2], "supercells": {"small": {"atoms": 80, "nearest_image_Å": 9.5}, "main": {"atoms": 170, "nearest_image_Å": 12.6, "matrix": [[-2, -2, -1], [-4, 1, 0], [1, -1, -2]], "k_point": [0.23, -0.188, -0.083]}, "large": {"atoms": 340, "nearest_image_Å": 16.3}}}, "notes_on_the_results": {"notes_with_values_in_HSE06_unless_they_name_another_method": ["C_O–Ga_i(+7) has a charge correction of 7.2 eV, so its energy is less sure.", "C_O–Ga_i(+7) fits a point charge poorly, so its correction may be off by 0.6 eV, by a rough estimate.", "C_O–Ga_i(+6) has a charge correction of 5.4 eV, so its energy is less sure.", "C_O–Ga_i(+6) fits a point charge poorly, so its correction may be off by 0.4 eV, by a rough estimate.", "C_O–Ga_i(+8) has a state in which atoms of the host have joined or left their sites, which isn't counted, whether the host or a guest holds the further holes. It would lie under the less positive charges for a Fermi level below 0.53 eV.", "C_O(+5) has a charge correction of 3.4 eV, so its energy is less sure.", "C_O(+5) fits a point charge poorly, so its correction may be off by 0.2 eV, by a rough estimate.", "C_O(+6) has a state in which atoms of the host have joined or left their sites, which isn't counted, whether the host or a guest holds the further holes. It would lie under the less positive charges for a Fermi level below 1.61 eV.", "In HSE06 the host traps a hole by itself, 0.24 eV from the band's edge, so a further one that a defect holds no more than 0.05 eV deeper isn't counted."]}, "run_times": ["search of many r²SCAN relaxations, four at a time, in the small cell, 14 runs (80 to 81 atoms): 1,015 to 2,911 s each on 16 vCPUs (AMD EPYC, Intel Xeon).", "r²SCAN relaxation, in the main cell, 77 runs: 52 to 448 s each on 8 vCPUs (AMD EPYC, Intel Xeon).", "HSE06 band edges, in the primitive cell (10 atoms): 16 s on 32 vCPUs (AMD EPYC).", "r²SCAN band edges, in the primitive cell, 2 runs (10 atoms): 4 to 44 s each on 32 vCPUs (AMD EPYC).", "HSE06 relaxation, in the main cell, 45 runs: 7 to 20 s each on one H100.", "r²SCAN relaxation, in the large cell: 58 s on 32 vCPUs (AMD EPYC).", "r²SCAN relaxation, in the large cell, 4 runs: 6 to 11 s each on one H100.", "PBE0 relaxation, in the main cell, 5 runs: 6 to 9 s each on one H100.", "PBE0 band edges, in the primitive cell (10 atoms): 13 s on 32 vCPUs (AMD EPYC)."]}